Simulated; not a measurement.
{"material": "amorphous Fe₇₆B₁₆Si₈", "nominal_atomic_percent": {"B": 16.0, "Fe": 76.0, "Si": 8.0}, "how_its_cells_were_made": "The learned potential PET-OMat-S 1.0 cooled 4 melts of about 100 atoms (starting temperature 2400 to 2600 K) at 67 to 71 K/ps, with its pressure corrected to DFT's, to 45% of their starting temperature, and then to 300 K in a few ps. VASP, in r²SCAN at one k-point, with collinear spin from a ferromagnetic start, then relaxed each glass's atoms and volume at 0 K. So fast a quench leaves more disorder than a real glass has, and the composition may really crystallise or unmix.", "cell": "Number 3 of 4. One cell's values scatter about the glass's.", "atoms_in_the_cell": {"B": 16, "Fe": 76, "Si": 8}, "structure": {"method": "A learned potential's quench, relaxed in r²SCAN by VASP.", "cubic_cell_side_angstrom": 10.249, "positions_angstrom": {"B": [[0.31, 5.26, 0.93], [9.82, 2.62, 9.67], [7.36, 8.75, 0.18], [2.31, 4.53, 6.2], [7.16, 0.5, 5.83], [1.7, 9.03, 1.92], [4.14, 2.86, 7.86], [3.16, 9.82, 5.36], [9.07, 4.15, 7.19], [6.29, 1.18, 8.83], [10.05, 6.77, 8.51], [3.15, 9.29, 9.22], [5.67, 3.79, 0.66], [7.05, 9.58, 8.8], [9.4, 1.46, 0.68], [9.59, 8.98, 5.24]], "Fe": [[4.06, 7.39, 8.82], [5.71, 3.45, 8.9], [9.78, 7.37, 6.54], [2.25, 2.78, 7.36], [3.62, 3.08, 10.15], [3.28, 6.46, 6.53], [4.35, 4.19, 6.38], [4.67, 1.31, 2.96], [5.52, 1.68, 0.58], [10.17, 9.82, 7.05], [0.26, 9.56, 3.46], [1.42, 6.37, 9.79], [2.91, 2.81, 4.4], [6.87, 1.42, 4.13], [9.54, 7.26, 3.91], [3.9, 1.36, 6.05], [7.05, 5.31, 10.03], [7.64, 0.61, 0.03], [2.91, 5.16, 4.18], [1.48, 8.64, 5.51], [8.97, 6.92, 0.06], [7.85, 3.03, 0.53], [1.63, 1.65, 9.81], [6.0, 2.15, 6.82], [3.01, 7.83, 0.75], [5.58, 7.48, 6.49], [3.25, 0.15, 0.89], [4.45, 5.52, 0.17], [4.13, 1.05, 8.68], [3.71, 9.03, 7.11], [2.61, 0.1, 3.51], [1.13, 9.06, 10.03], [2.02, 7.45, 3.29], [9.13, 9.37, 1.26], [1.64, 7.81, 7.9], [1.4, 3.95, 9.76], [7.82, 7.41, 2.07], [0.55, 5.04, 3.22], [9.25, 5.17, 5.45], [0.08, 3.19, 1.43], [0.57, 3.47, 5.5], [6.8, 4.61, 6.4], [9.9, 0.52, 9.25], [5.21, 9.53, 9.9], [5.33, 9.87, 4.82], [0.72, 1.96, 3.56], [7.94, 2.93, 8.43], [0.67, 5.18, 7.44], [10.21, 2.27, 7.58], [0.38, 7.25, 1.7], [8.68, 1.21, 2.54], [4.27, 3.79, 2.31], [8.13, 2.79, 5.84], [8.73, 5.12, 1.84], [8.92, 8.62, 8.75], [9.26, 0.83, 5.18], [4.14, 6.5, 2.57], [5.77, 9.99, 7.28], [8.07, 0.73, 7.62], [3.07, 4.96, 8.36], [1.48, 1.01, 5.66], [7.5, 5.02, 3.94], [2.37, 5.17, 1.56], [6.52, 7.59, 8.82], [6.16, 5.36, 2.07], [3.85, 7.9, 4.73], [8.14, 6.08, 7.81], [7.78, 8.84, 6.53], [1.95, 0.24, 7.93], [0.84, 0.61, 1.56], [5.5, 3.39, 4.48], [6.14, 7.68, 3.69], [5.68, 7.58, 0.99], [7.9, 9.38, 4.0], [6.51, 9.85, 2.04], [9.47, 4.68, 9.38]], "Si": [[5.17, 5.75, 4.67], [7.63, 6.8, 5.45], [4.32, 8.95, 2.57], [5.45, 5.61, 8.1], [9.07, 3.31, 3.65], [2.47, 2.32, 1.92], [1.14, 6.21, 5.29], [6.6, 2.96, 2.45]]}}, "density": {"method": "The volume that VASP's r²SCAN gave after the learned potential's quench.", "known_error": "Against 31 measured amorphous metals it was 3% high on average, and its root-mean-square error in a change was 9%.", "g_per_cm3": 7.16}}